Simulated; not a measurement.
{"formula": "Fe3Co", "space_group": "P4/mmm", "property": "vacancy", "of": {"defect": "Co vacancy", "charge": 0}, "method": {"name": "r²SCAN supercell, relaxed in a fixed cell", "program": "dft", "known_error": "In 25 pure metals the vacancy's energy was 0.3 eV from the measured one on average and up to 1.1 eV off; no alloy or metallic compound was checked, and of magnetic compounds only two oxides, whose O vacancies were 0.3 and 0.9 eV too high."}, "notes": ["It is in a ferromagnetic supercell of 64 atoms that repeats every 9.8 Å.", "In the compound the chemical potential of Co is at most its element's, and wherever it is lower, the vacancy costs less by as much.", "The remaining notes are on the crystal's structure and ground state.", "r²SCAN puts the magnetic metals Cr, Fe and Co too low in energy beside many of their compounds, so one that has been made can seem unstable, most of all where that element is among its competing phases.", "r²SCAN can give a metal moments that are too large, or that the real one lacks, and can choose the wrong order."], "structure": {"cell": {"a": 4.022, "c": 2.834}, "sites": [["Fe", "1a", 0, 0, 0], ["Fe", "2e", 0, 0.5, 0.5], ["Co", "1c", 0.5, 0.5, 0]], "relaxed_in": "r²SCAN", "starting_structure": "a calculated one from the Materials Project"}, "values": {"formation_energy_with_its_atom_put_in_its_element_eV": 2.71, "the_same_with_no_atom_moved_eV": 2.96, "element_as": "ferromagnetic fcc Co (space group Fm-3m, lower in r²SCAN than its usual form)", "change_of_net_moment_muB": -1.6}, "ground_state": {"method": "r²SCAN", "program": "dft", "energy_above_hull_meV_per_atom": 5, "magnetic_order": "ferromagnetic"}, "notes_on_the_results": {"notes": ["Relaxing moves the nearest atoms: 12 Fe by between 0.08 Å inwards and 0.03 Å outwards; 2 Co by 0.03 Å outwards.", "A learned potential (PET-OMat) gave DFT its first guess, and found no other low minimum by pushing the atoms around this vacancy."]}, "run_times": {"this_property": ["The learned potential PET-OMat, relaxations of a supercell with a vacancy (63 atoms, 1 defect position): 20 s on 16 vCPUs (Intel Xeon).", "r²SCAN relaxation in a fixed cell, 2 runs (3×3×3 k-mesh, spin-polarised, 4 steps): 67 s (64 atoms) and 85 s (63 atoms) on 16 vCPUs (AMD EPYC).", "r²SCAN single point, 3 runs (spin-polarised): from 5 s (4 atoms, 432 k-points) to 1.8 min (63 atoms, 3×3×3 k-mesh) on 4 vCPUs, summing to 2.4 min.", "r²SCAN single point (63 atoms, 192 k-points, spin-polarised): 2.6 min on 16 vCPUs (AMD EPYC).", "Together these used 97 vCPU-minutes.", "Its runs, timed or not, include those on the perfect crystal, but not any shared ones behind its element's energy."]}}